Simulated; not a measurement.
{"formula": "C12H12NaO12Yb", "space_group": "C222_1", "property": "band gap and magnetic moments under pressure", "method": {"name": "r²SCAN+rVV10, from cells of slightly less and more volume with the shape and atoms relaxed, at 0 K", "program": "dft", "known_error": "In our tests of r²SCAN on nine mostly stiff crystals without moments, the gap's dE/d ln V was on average 1.0 eV from the measured one and its dE/dP 7 meV per GPa, though a soft crystal's error per GPa can be many times that, and those tests say nothing of a magnet's slopes."}, "notes": ["Its molecules, chains or layers are only weakly bound to one another, so the modulus, and any slope per GPa, is rough.", "The slopes leave out spin–orbit coupling, which can change them.", "The remaining notes are on the crystal's structure and ground state.", "r²SCAN binds trivalent Yb too weakly, by about 0.6 eV for each Yb atom beyond its usual error, and divalent YbCl₂ by 0.4, in our tests against measurement. It also puts Yb's filled 4f levels too high, which narrows the gap of a compound of divalent Yb or closes it.", "Beside the open 4f shell of trivalent Ce, Eu or Yb, the gap in r²SCAN+rVV10 usually opens at the 4f levels, and was 4 to 8 times too narrow in our tests on five oxides.", "r²SCAN+rVV10 can choose the wrong magnetic order, or give one to a crystal that really has none."], "caution": "Some of these results are doubtful; see the notes after them.", "values": {"gap_slope_with_pressure_meV_per_GPa": 50.8, "gap_slope_with_log_volume_eV": -1.95, "least_direct_gap_slope_with_log_volume_eV": -1.95, "log_moment_slope_with_log_volume": null, "hydrostatic_bulk_modulus_GPa": 38.4}, "structure": {"cell": {"a": 6.755, "b": 30.194, "c": 7.349}, "sites": [["Na", "4b", 0, 0.1427, 0.25], ["Yb", "4b", 0, 0.6958, 0.25], ["H", "8c", 0.1218, 0.1038, 0.5969], ["H", "8c", 0.1071, 0.0984, 0.9133], ["H", "8c", 0.1089, 0.3498, 0.3881], ["H", "8c", 0.1834, 0.0523, 0.2367], ["H", "8c", 0.1836, 0.03, 0.7672], ["H", "8c", 0.2238, 0.292, 0.2306], ["C", "4b", 0, 0.4156, 0.25], ["C", "4b", 0, 0.465, 0.25], ["C", "4b", 0, 0.557, 0.25], ["C", "4b", 0, 0.6059, 0.25], ["C", "8c", 0.0913, 0.2868, 0.3133], ["C", "8c", 0.1102, 0.2432, 0.4138], ["C", "8c", 0.1792, 0.466, 0.7423], ["C", "8c", 0.1786, 0.4882, 0.2593], ["O", "8c", 0.0121, 0.1007, 0.5131], ["O", "8c", 0.046, 0.2418, 0.573], ["O", "8c", 0.0743, 0.3206, 0.4465], ["O", "8c", 0.1595, 0.3952, 0.2864], ["O", "8c", 0.1619, 0.3727, 0.7501], ["O", "8c", 0.1861, 0.2106, 0.3312]], "relaxed_in": "r²SCAN+rVV10", "starting_structure": "a measured one from the Crystallography Open Database"}, "ground_state": {"method": "r²SCAN+rVV10", "program": "dft", "energy_above_hull_meV_per_atom": 131, "band_gap_eV": 0.6, "band_gap_with_spin_orbit_eV": 0.67, "magnetic_order": "ferromagnetic", "kind_of_order_is_decided_in_this_method": false}, "notes_on_the_results": {"notes": ["With 2% less and more volume (steps of 0.02 in ln V), and the shape and atoms relaxed, in the same magnetic order, the pressure changes by +0.81 and −0.72 GPa, which is a bulk modulus of 38.4 GPa. Each 1% of volume changes a by 0.43%, b by 0.12% and c by 0.45%.", "The r²SCAN+rVV10 gap changes by +38 meV when squeezed and by −40 meV when stretched, so dE/d ln V is −1.95 eV and dE/dP is 50.8 meV per GPa.", "The gap stays direct, so the least direct gap has nearly the same slope.", "The moments are too weak for a slope, at 0.027 μB per atom. From the squeezed cell to the stretched one, the integral of the spin density's size is 0.027, 0.027 and 0.027 μB per atom.", "Its elastic constants didn't settle whether the structure is mechanically stable, and these results are for it with its symmetry kept.", "The remaining notes are on the crystal's structure and ground state.", "The magnetic order is undecided, since the lowest states are too close to rank with confidence."]}, "run_times": {"this_property": ["r²SCAN+rVV10 relaxation in a fixed cell, 6 runs (76 atoms, 60 k-points, spin-polarised): from 7.3 min (4 steps) to 29 min (10 steps) on 16 vCPUs, summing to 88 min.", "r²SCAN+rVV10 single point with band energies, 3 runs (76 atoms, 60 k-points, bands at 24 k-points, spin-polarised): 74 s to 2.2 min each on 16 vCPUs, summing to 4.7 min.", "Together these used 25 vCPU-hours."]}}